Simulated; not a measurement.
{"film": "amorphous Si₂N₂O", "guest": "Rb", "charge": "+1", "method": "Plane-wave PAW DFT in our DFT code, at Γ, in fixed periodic cells with one added atom of the guest. Many starts were proposed by a learned potential, and r²SCAN found every structure here, with a cutoff of 330 eV, coarse grids and a held total spin. Energies are single points at those structures, with a free spin and the program's search for lower electronic states, in r²SCAN, r²SCAN+rVV10 and PBEsol at 570 eV, and in HSE06 and DD-PBE0 at 510 eV. (The cutoffs are smooth, and the program's warnings quote their upper ends, 10% higher.) Another method may prefer another site, spin or path than r²SCAN's. DD-PBE0 is PBE0 with 1/ε∞ of exact exchange, here 0.3. A full shell with a wide gap was tested for a magnetic state only in r²SCAN. There is no spin–orbit coupling, and no thermal or zero-point term. A cell's highest filled and lowest empty Kohn–Sham levels are given where they lie at the guest, shifted for its images, which can put them outside the gap.", "cells": "The film is modelled by 6 periodic cells, with no surface, which were chosen from 32 for a low energy, a wide gap and few dangling bonds. First the learned potential PET-MAD-S 1.6 quenched 1 from the melt at a median rate of about 60 K/ps, with springs to keep hot anions from pairing; learned NEP potentials quenched 5 from the melt at a median rate of about 4 K/ps and a chosen density, with springs against gas molecules, and the learned PET-MAD-S 1.6 annealed those. r²SCAN, in an earlier build of our DFT code, then aged each by keeping whichever of over 100 local disturbances lowered it, and r²SCAN+rVV10 relaxed it to zero stress. This record uses 3 of them.", "check_against_measurements": "This film and charge haven't been checked. In the method's main check, which it missed, singly charged ions' barriers in SiO₂ and As₂Se₃ were about a quarter too low. Six looser comparisons were from 56% too low to 31% too high, and four disputed or doubtful measurements were missed by factors of 2 to 9.", "known_errors": "Cells' barriers scatter by a median 21% of their mean. A missed chain leaves a barrier too high, and a missed site too low. Searched twice as hard from another seed, 11 barriers under 2.8 eV moved by a mean of 7% (37% at worst). Higher ones are usually too high: 11 moved by a mean of 12% (39% at worst), mostly downwards. The RPA, at r²SCAN's structures, differed from 113 full shells' barriers by a mean of 4%, and VASP's r²SCAN from 14 barriers by 1%. In cells four times as large, 9 barriers at charge +1 moved by a mean of 1.4%, and 3 other saddles weren't found again. Real films have rarer and deeper traps, and other defects, than a few small cells do.", "film_alone": {"atoms_in_a_cell": {"N": 44, "O": 22, "Si": 44}, "density_g_per_cm3": 2.84, "r²SCAN_permittivity_at_Γ_as_a_median_of_three_cells": {"static": 6.3, "optical": 3.3}, "gap_at_Γ_eV": {"r²SCAN": 3.74, "r²SCAN+rVV10": 3.68, "PBEsol": 3.19, "HSE06": 4.68, "DD-PBE0": 5.89}, "flaws_summed_over_these_cells": {"O with 3 bonds": 1, "Si with 5 bonds": 1, "N with 4 bonds": 1, "N with 2 bonds": 1}}, "definitions": "A cell's barrier is the highest top on the lowest chain of hops found that takes the guest from its lowest site to a site at least 10 Å away, and counts from the lowest site. The search, in r²SCAN, pulled the guest from the low sites in many directions, ran elastic bands between some of them, converged the saddles that mattered, and relaxed to both sides of each. The other methods were run only at the first site and r²SCAN's one or two highest tops, so they can miss their own highest. It's that atom's own barrier, with no field and no other defect. The charge is the whole cell's, and the barrier has no correction for its images. The film's strain energy is that of its atoms as they stand, with the guest taken away, over the untouched film. Its lasting change compares the last site with the first, each emptied and relaxed. Two of the film's atoms count as bonded up to 0.33 Å over their covalent radii's sum, unless both are Si, Ge, B or P and they share two or more N, O or C neighbours. A bond is listed as broken or made only if their distance also changes by over 0.5 Å, and a metal's contacts with metals, Si or Ge aren't listed.", "this_charge's_mean_energy_over_the_stablest_at_mid-gap_eV": {"r²SCAN": 0.0, "HSE06": 0.0}, "methods_spread_percent_of_r²SCAN's": 10, "methods_agree_on_the_cells'_order": true, "by_cell": {"cell 1": {"search": "6 paths that a learned potential proposed, 281 pulls and 9 bands met 18 sites and 16 converged saddles, in 8,111 force calls, of which the last 4,650 gained little or nothing.", "r²SCAN": {"lowest_site": {"film's_bonds_changed": "none", "neighbours_Å": "O 2.67, O 2.68, O 2.78, N 3.21, O 3.22, O 3.27, Si 3.30, N 3.34, O 3.35, N 3.48, N 3.51", "guest's_Bader_charge_e": 0.88, "cell's_moment_μB": 0, "film's_strain_energy_eV": 0.25, "atoms_within_3.6_Å_of_the_guest_xyz": "O -1.85 1.86 0.48; O 0.03 -1.65 -2.12; O -1.44 -1.97 1.34; N 3.00 0.63 -0.97; O 2.58 0.92 1.70; O 0.14 2.05 2.55; Si 2.79 1.74 0.33; N 1.62 2.92 -0.18; O -0.64 2.86 -1.63; Si -1.17 2.62 1.76; Si 1.33 -2.60 -1.82; N 1.24 -3.24 -0.25; N 3.06 -1.56 0.73; N 0.99 -2.17 2.61; N -2.69 -2.02 -1.15"}, "highest_top": {"distance_from_the_lowest_site_Å": 7.2, "film's_bonds_changed_since_then": {"broken": {"Si–N": 1}, "made": {"Si–O": 1}}, "neighbours_Å": "O 2.45, N 2.46, N 2.65, N 2.98, N 3.01, O 3.07, N 3.09, N 3.28", "guest's_Bader_charge_e": 0.78, "cell's_moment_μB": 0, "highest_filled_level": {"over_the_film's_valence_edge_eV": -0.08, "share_on_the_guest": 0.05}, "film's_strain_energy_eV": 4.91, "atoms_within_3.6_Å_of_the_guest_xyz": "O 0.42 -0.10 2.41; N -1.94 -0.32 -1.48; N 2.20 0.41 -1.41; Si 1.74 -1.12 2.08; Si -1.35 0.93 -2.47; N 0.15 1.92 -2.28; N 1.74 -2.32 0.81; Si 1.66 2.11 -1.42; O 1.75 2.51 0.20; Si -0.88 -0.98 2.78; N -0.86 -2.38 1.77; Si -2.93 0.74 -0.68; N -2.78 1.40 1.04; Si 3.33 0.06 -0.10; N 3.08 -0.29 1.60"}, "hops": [{"top_eV": 2.18, "neighbours_at_the_top_Å": "O 2.41, O 2.57, O 2.63, O 2.71, O 2.75, N 2.90, N 3.12", "next_site_eV": 1.33, "neighbours_there_Å": "O 2.62, N 2.71, O 2.76, N 2.76, O 2.77, N 2.93, N 3.03, N 3.14", "guest_moves_Å": 4.2, "film's_largest_move_Å": 0.2}, {"top_eV": 4.71, "neighbours_at_the_top_Å": "O 2.44, N 2.53, O 2.54, N 2.85, N 2.88, Si 2.91, N 2.96, O 2.99, N 3.07", "next_site_eV": 2.21, "neighbours_there_Å": "N 2.61, O 2.65, O 2.71, O 2.74, O 2.80, N 2.85, N 2.89, Si 2.98, N 3.09, N 3.18, N 3.26", "guest_moves_Å": 5.1, "film's_largest_move_Å": 0.3, "lesser_sites_passed": 1}, {"neighbours_at_the_top_Å": "O 2.45, N 2.46, N 2.65, N 2.98, N 3.01, O 3.07, N 3.09, N 3.28", "next_site_eV": 0.0, "neighbours_there_Å": "O 2.67, O 2.68, O 2.78, N 3.21, O 3.22, O 3.27, Si 3.30, N 3.34, O 3.35, N 3.48, N 3.51", "guest_moves_Å": 6.1, "film's_largest_move_Å": 0.1}], "film's_bonds_changed_at_the_end": "none", "lasting_change_in_the_film_eV": 0.0}}, "cell 2": {"search": "11 paths that a learned potential proposed, 348 pulls (15 of them drawing together atoms of the film that had lost a bond) and 12 bands met 42 sites and 29 converged saddles, in 11,701 force calls, of which the last 7,329 gained little or nothing.", "r²SCAN": {"lowest_site": {"film's_bonds_changed": {"broken": {"Si–O": 2}, "made": {"Si–O": 1}}, "neighbours_Å": "O 2.64, N 2.77, N 2.96, O 3.00, O 3.08, N 3.12, O 3.31, N 3.37", "guest's_Bader_charge_e": 0.87, "cell's_moment_μB": 0, "film's_strain_energy_eV": 0.02, "atoms_within_3.6_Å_of_the_guest_xyz": "O 0.62 -2.06 1.52; N -1.35 2.42 0.10; N 2.44 1.02 -1.33; O 0.72 0.17 -2.91; O 2.00 2.11 1.01; N -3.01 0.00 -0.80; O 0.57 -2.67 -1.87; Si -2.86 1.65 -0.38; N 3.10 -1.32 0.07; Si 2.30 -2.04 1.40; Si 3.05 -0.62 -1.46; Si 0.79 -1.50 -3.07; N 0.14 2.25 2.75; Si -1.05 2.96 1.72"}, "highest_top": {"distance_from_the_lowest_site_Å": 6.9, "film's_bonds_changed_since_then": {"broken": {"Si–N": 1, "Si–O": 1}, "made": {"Si–N": 1, "Si–O": 2}}, "neighbours_Å": "O 2.35, N 2.45, N 2.64, N 2.66, N 2.82, Si 2.90, N 3.40", "guest's_Bader_charge_e": 0.78, "cell's_moment_μB": 0, "highest_filled_level": {"over_the_film's_valence_edge_eV": -0.21, "share_on_the_guest": 0.06}, "film's_strain_energy_eV": 3.32, "atoms_within_3.6_Å_of_the_guest_xyz": "O -1.98 -1.12 -0.62; N 0.76 -0.64 2.24; N 1.18 1.74 -1.59; N 2.63 0.04 0.36; N -1.96 1.81 -0.93; Si 2.13 -1.22 1.54; Si 2.34 1.70 -0.18; Si -2.56 0.19 -1.39; Si -0.48 2.61 -1.70; Si -2.33 -2.24 0.49; Si -0.51 -1.30 3.00; O 2.01 -2.60 0.61; N -1.42 -2.42 1.92; N 1.83 2.76 1.05; Si 1.67 0.86 -3.02"}, "hops": [{"top_eV": 0.95, "neighbours_at_the_top_Å": "O 2.54, O 2.56, N 2.73, O 2.87, N 3.12, N 3.25, N 3.27, N 3.33", "next_site_eV": 0.35, "neighbours_there_Å": "O 2.53, O 2.58, N 2.71, O 2.87, N 3.08, N 3.24, N 3.32, N 3.44", "guest_moves_Å": 0.6, "film's_largest_move_Å": 1.3}, {"top_eV": 4.57, "neighbours_at_the_top_Å": "N 2.42, O 2.54, O 2.60, N 2.69, O 2.73, O 2.73", "next_site_eV": 3.58, "neighbours_there_Å": "N 2.48, O 2.58, N 2.69, O 2.74, O 2.77, N 2.90, O 2.95, N 3.24", "guest_moves_Å": 6.1, "film's_largest_move_Å": 1.3}, {"neighbours_at_the_top_Å": "O 2.35, N 2.45, N 2.64, N 2.66, N 2.82, Si 2.90, N 3.40", "next_site_eV": 0.54, "neighbours_there_Å": "O 2.67, O 2.69, O 2.71, N 2.92, N 3.08, N 3.13, N 3.17, O 3.25, Si 3.29, N 3.38, O 3.38, N 3.44", "guest_moves_Å": 4.2, "film's_largest_move_Å": 1.3}, {"top_eV": 1.22, "neighbours_at_the_top_Å": "O 2.66, O 2.70, O 2.73, N 2.91, N 3.08, N 3.12, N 3.18, O 3.28, N 3.36, O 3.39, N 3.45", "next_site_eV": 0.3, "neighbours_there_Å": "O 2.65, O 2.67, O 2.70, N 2.91, N 3.05, N 3.11, N 3.16, O 3.32, N 3.35, O 3.38, N 3.47", "guest_moves_Å": 0.1, "film's_largest_move_Å": 1.4, "lesser_sites_passed": 1}, {"top_eV": 3.62, "neighbours_at_the_top_Å": "O 2.37, N 2.52, N 2.57, O 2.66, Si 2.79, N 2.87, N 3.35", "next_site_eV": 1.08, "neighbours_there_Å": "O 2.56, O 2.64, N 2.80, N 2.81, O 2.82, N 3.11, N 3.14, O 3.16, Si 3.21, N 3.30, O 3.31", "guest_moves_Å": 5.0, "film's_largest_move_Å": 0.2}], "film's_bonds_changed_at_the_end": "none", "lasting_change_in_the_film_eV": 0.0}}, "cell 3": {"search": "19 paths that a learned potential proposed, 351 pulls and 8 bands met 69 sites and 58 converged saddles, in 14,325 force calls, of which the last 4,658 gained little or nothing.", "r²SCAN": {"lowest_site": {"film's_bonds_changed": "none", "neighbours_Å": "N 2.75, O 2.85, N 2.85, O 2.93, O 3.07, N 3.18, N 3.28, N 3.44", "guest's_Bader_charge_e": 0.85, "cell's_moment_μB": 0, "film's_strain_energy_eV": 0.26, "atoms_within_3.6_Å_of_the_guest_xyz": "N -0.75 2.64 0.16; O 2.60 -1.10 0.37; N -1.20 -2.55 0.44; O 1.67 -1.66 -1.75; O -0.83 -1.89 -2.27; N 2.66 1.03 -1.41; Si -1.84 -2.42 -1.12; Si 2.20 -0.28 -2.42; N -0.25 -1.16 3.06; Si -1.26 -2.29 2.18; N -1.68 1.48 2.62; Si -0.85 2.78 1.93; N 2.09 0.38 2.82; Si -2.38 2.57 -0.56; Si 2.59 -2.39 -0.58"}, "highest_top": {"distance_from_the_lowest_site_Å": 10.8, "film's_bonds_changed_since_then": {"broken": {"Si–N": 3}, "made": {"Si–N": 3, "Si–O": 2}}, "neighbours_Å": "O 2.46, N 2.47, N 2.53, N 2.58, Si 2.59, Si 2.74, O 2.85, O 2.96", "guest's_Bader_charge_e": 0.8, "cell's_moment_μB": 0, "film's_strain_energy_eV": 4.5, "atoms_within_3.6_Å_of_the_guest_xyz": "O 0.14 0.18 -2.45; N -2.31 0.18 0.86; N 0.18 0.62 2.45; N 2.02 -1.21 -1.06; Si 1.65 0.15 -1.99; Si -1.39 -0.05 2.36; O -1.28 -1.74 1.86; O 2.73 0.04 1.13; N 2.01 1.72 -1.40; Si 1.86 0.86 2.33; Si -2.98 -1.17 -0.01; Si -3.06 1.30 -0.26; N -2.20 -2.52 -0.79; Si 3.31 -1.10 0.08; O -0.14 3.36 -0.94"}, "hops": [{"top_eV": 3.95, "neighbours_at_the_top_Å": "O 2.79, N 2.80, N 2.96, O 3.05, N 3.06, N 3.12, N 3.26, O 3.38, N 3.49", "next_site_eV": 1.48, "neighbours_there_Å": "N 2.73, O 2.82, N 2.89, O 3.08, N 3.10, N 3.12, N 3.26, O 3.37", "guest_moves_Å": 0.4, "film's_largest_move_Å": 1.8}, {"top_eV": 5.91, "neighbours_at_the_top_Å": "O 2.51, N 2.67, N 2.71, O 2.79, O 2.84, N 2.85, Si 2.91, O 2.91, N 2.95, O 2.95, Si 2.98, N 3.02", "next_site_eV": 2.02, "neighbours_there_Å": "O 2.50, N 2.63, N 2.73, O 2.76, N 2.78, O 2.89, Si 2.91, O 2.92, N 2.95, N 3.07, N 3.15", "guest_moves_Å": 6.0, "film's_largest_move_Å": 1.8, "lesser_sites_passed": 2}, {"top_eV": 5.34, "top_is": "a site with next to no barrier beside it", "neighbours_at_the_top_Å": "O 2.36, O 2.53, N 2.54, O 2.58, O 2.64, O 2.70, Si 2.77, N 2.84", "next_site_eV": 1.51, "neighbours_there_Å": "O 2.53, O 2.55, O 2.60, N 2.66, N 2.73, N 2.94, N 3.03, O 3.21, O 3.23", "guest_moves_Å": 5.7, "film's_largest_move_Å": 0.4, "lesser_sites_passed": 2}, {"top_eV": 5.66, "neighbours_at_the_top_Å": "O 2.30, O 2.42, N 2.51, Si 2.56, N 2.62, O 2.65, N 2.75, O 2.87, O 3.38", "next_site_eV": 2.97, "neighbours_there_Å": "O 2.42, O 2.57, N 2.61, N 2.67, N 2.77, O 2.83, Si 2.89, Si 2.91, O 2.92, N 3.11, O 3.15", "guest_moves_Å": 5.8, "film's_largest_move_Å": 1.3, "lesser_sites_passed": 11}, {"top_eV": 6.27, "neighbours_at_the_top_Å": "O 2.29, O 2.32, O 2.60, Si 2.63, N 2.69, N 2.70, N 2.90, N 3.05, N 3.11, N 3.17", "next_site_eV": 1.36, "neighbours_there_Å": "O 2.54, O 2.55, O 2.62, N 2.66, N 2.75, N 2.90, N 3.08, O 3.25, N 3.31, O 3.37", "guest_moves_Å": 5.7, "film's_largest_move_Å": 0.4, "lesser_sites_passed": 1}, {"top_eV": 6.47, "neighbours_at_the_top_Å": "O 2.46, N 2.47, N 2.53, N 2.58, Si 2.59, Si 2.74, O 2.85, O 2.96", "next_site_eV": 5.32, "neighbours_there_Å": "O 2.44, N 2.45, O 2.69, N 2.73, N 2.79, O 2.83, N 2.85, O 2.98, N 3.00", "guest_moves_Å": 4.8, "film's_largest_move_Å": 1.2}], "film's_bonds_changed_at_the_end": {"broken": {"Si–N": 3}, "made": {"Si–N": 2, "Si–O": 2}}, "lasting_change_in_the_film_eV": 0.06}}}, "doubts": ["Some of these results are doubtful; see the notes after them."], "notes_on_the_results": {"doubts": ["At the lowest site in cell 2, the guest binds to or undoes a flaw of the cell's own (O with 3 bonds), which may hold some of the charge, and may be rarer in a real film."]}, "run_times": ["further relaxations at one charge, in r²SCAN at the searches' cutoff, in our DFT code, 3 runs (111 atoms): 44 to 49 s each on one H100.", "a stretch of the search for hops, in r²SCAN at the searches' cutoff, in our DFT code, 6 runs (111 atoms): 282 to 889 s each on one H100.", "searches for saddles and their ends with a learned potential, and not DFT, 6 runs (111 atoms): 254 to 361 s each on one shared H100.", "saddles from proposed paths, in r²SCAN at the searches' cutoff, in our DFT code, 3 runs (111 atoms): 62 to 216 s each on one H100.", "single points in r²SCAN, with the search for lower states, in our DFT code, 10 runs (110 to 111 atoms): 79 to 310 s each on 8 vCPUs (AMD EPYC 9755).", "single points in r²SCAN, then r²SCAN+rVV10, then PBEsol, with the search for lower states, in our DFT code, 7 runs (111 atoms): 72 to 109 s each on 8 vCPUs (AMD EPYC 9755).", "single points in HSE06, then DD-PBE0, with the search for lower states, in our DFT code, 7 runs (111 atoms): 14 to 34 s each on one H100.", "relaxations of the film with the guest taken out, in r²SCAN at the searches' cutoff, in our DFT code, 3 runs (110 atoms): 145 to 243 s each on 4 vCPUs (AMD EPYC 9755).", "bands that could complete a lower chain, in r²SCAN at the searches' cutoff, in our DFT code (111 atoms): 27 s on one H100."]}